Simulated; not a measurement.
{"reaction": "NbF5 + NH3 → NbF4(NH2) + HF", "what": "Exchange of F in niobium pentafluoride with NH3, in the gas", "ligands": {"NH2": "amido"}, "about": "Each species is calculated as one uncharged molecule in vacuum, in its lowest form found, whatever its form in a real solid, liquid or vapour. Molecules are chosen to fill series, and some have never been made.", "series": ["Exchange of F in MF5 with NH3, in the gas", "Exchange of X in NbX5 with NH3, in the gas", "Exchange of F in NbF5 with a co-reactant, in the gas"], "method": {"program": "The DFT code, in Gaussian basis sets, with all electrons and scalar relativity (X2C).", "structures": "Shapes, conformers and spins were searched with the learned potential OrbMol-v2. The lowest few of each spin were then relaxed in PBE0-D3(BJ), which also gave the harmonic vibrations. That used x2c-TZVPPall on C and H, and the energies' basis on other atoms.", "energies": "Single points on those structures, each with a search for lower electronic states, in x2c-TZVPPall (quadruple zeta from K on) with added diffuse functions, and with no counterpoise correction. Open shells are unrestricted, and so is a singlet where that lowers it. Each species has the spin that is lowest in ωB97M-V, which is the main method. ωB97M(2) is a double hybrid.", "CCSD(T)": "On restricted Hartree–Fock orbitals, in x2c-TZVPPall, plus MP2's change on going to x2c-QZVPPall with added diffuse functions. Hf to Hg instead have cc-pwCVTZ-PP and cc-pwCVQZ-PP, with core potentials. The valence is correlated, with any shells just under it, and the rest is frozen. It isn't extrapolated to a complete basis.", "thermal_terms": "An ideal gas at 1 bar, of rigid rotors with PBE0-D3(BJ)'s unscaled harmonic vibrations. The entropy of modes under about 100 cm⁻¹ is damped by Grimme's formula. Only one conformer counts, so entropies and free energies of floppy molecules are rough. All the methods share these terms, and the spin–orbit shift.", "charges_and_bond_orders": "Intrinsic charges and spin populations come from the DFT code's own form of intrinsic atomic orbitals, and bond orders are Wiberg–Mayer indices in similar orbitals.", "spin_orbit_coupling": "Its shift is that of self-consistent two-component PBE0, in a triple-zeta basis with spin–orbit core potentials on heavy atoms. A light degenerate radical has its first-order lowering instead, and a free F, Cl or Br atom has its hydride's shift plus that lowering (an atom's from the DFT code's built-in PBE atom)."}, "check_against_measurements": "This reaction counts as unchecked, as the check had too few cases like it. On 30 measured exchange enthalpies (nearly all the mean, per ligand, of replacing all of a centre's halides, methyls or hydrides with HF or water), ωB97M-V is off by a mean of 5 kJ/mol (11%), and passes the marks that were set beforehand.", "check_of_the_search": "Of 139 random reactions that were searched again, with 2.5 times the effort and other random starts, 0 of 263 species and 2 of 32 saddles came out over 4 kJ/mol lower. The largest fall in a barrier was 41 kJ/mol (13%). The reaction enthalpies moved by a mean of 0.1 kJ/mol (0.04%). That leaves out 1 whose repeat hadn't ended.", "products_less_reactants": {"enthalpy_at_298_K_kJ_per_mol": {"ωB97M-V": 55.0, "PBE0-D3(BJ)": 52.5, "r²SCAN-D4": 63.0, "ωB97M(2)": 54.3, "CCSD(T)": 45.4}, "agreement": "The 5 values agree on its sign. They span 18 kJ/mol, or 32% of ωB97M-V's.", "its_parts_kJ_per_mol": {"ωB97M-V electronic energy": 58.8, "spin–orbit shift": 0.0, "PBE0-D3(BJ) zero-point energy": -4.4, "heating to 298 K": 0.6}, "PBE0-D3(BJ)_entropy_at_298_K_J_per_mol_K": 0, "ωB97M-V_Gibbs_energy_at_1_bar_kJ_per_mol": {"298 K": 55, "500 K": 54, "700 K": 52}, "D3(BJ)_dispersion's_part_of_PBE0's_value_kJ_per_mol": -3.2}, "barrier": {"path": "One step, in the reactant's spin, in which one molecule of the co-reactant binds to the centre, and passes a hydrogen to the leaving ligand's donor atom. No other mechanism was searched, and one may be faster. Any complex of the two reactants isn't calculated here. Where a Lewis acid meets a base such as NH3 or H2O, the barrier from their complex can be higher by 100 kJ/mol or more.", "no_result": "The learned potential OrbMol-v2 found a saddle point, but neither PBE0-D3(BJ) nor ωB97M-V gave one from it that joins these reactants and products. That doesn't show that there is none."}, "species": [{"species": "NbF5", "name": "niobium pentafluoride", "formula": "F5Nb", "spin": "singlet", "starts_relaxed": {"by the learned potential": 16, "by DFT, until clearly higher": 3}, "in_PBE0-D3(BJ)": {"bonds_to_the_centre": [{"ligand": "F", "count": 2, "distances_Å": {"Nb–F": 1.863}, "bond_order": 0.81, "relaxed_force_constant_N_per_m": 434, "ligand's_intrinsic_charge_e": -0.47}, {"ligand": "F", "count": 3, "distances_Å": {"Nb–F": 1.83}, "bond_order": 0.88, "relaxed_force_constant_N_per_m": 471, "ligand's_intrinsic_charge_e": -0.42}], "angles_degrees": {"F–Nb–F": [90, 120, 180]}, "centre's_charge_e": {"intrinsic": 2.21, "Bader": 3.12}, "dipole_moment_D": 0.01, "highest_filled_level_eV": -12.27, "orbital_gap_eV": 8.92, "zero_point_energy_kJ_per_mol": 29.9, "entropy_at_298_K_J_per_mol_K": 344, "strongest_harmonic_infrared_bands_[cm⁻¹,km/mol]": [[220, 48], [253, 23], [704, 383], [741, 467]], "atoms_Å": "Nb 0.000 0.000 0.000; F -0.650 0.677 1.609; F 0.649 -0.676 -1.610; F -0.356 -1.701 0.572; F 1.631 0.759 0.338; F -1.276 0.943 -0.912"}}, {"species": "NH3", "name": "ammonia", "formula": "H3N", "smiles": "N", "spin": "singlet"}, {"species": "NbF4(NH2)", "name": "amidotetrafluoroniobium", "formula": "H2F4NNb", "spin": "singlet", "starts_relaxed": {"by the learned potential": 24, "by DFT, until clearly higher": 3}, "in_PBE0-D3(BJ)": {"bonds_to_the_centre": [{"ligand": "F", "count": 2, "distances_Å": {"Nb–F": 1.851}, "bond_order": 0.81, "relaxed_force_constant_N_per_m": 434, "ligand's_intrinsic_charge_e": -0.46}, {"ligand": "F", "count": 2, "distances_Å": {"Nb–F": 1.869}, "bond_order": 0.8, "relaxed_force_constant_N_per_m": 411, "ligand's_intrinsic_charge_e": -0.47}, {"ligand": "NH2", "count": 1, "distances_Å": {"Nb–N": 1.936}, "bond_order": 1.14, "relaxed_force_constant_N_per_m": 405, "ligand's_intrinsic_charge_e": -0.21}], "angles_degrees": {"F–Nb–F": [92, 93, 122, 170], "F–Nb–N": [85, 119]}, "centre's_charge_e": {"intrinsic": 2.08, "Bader": 3.01}, "dipole_moment_D": 2.37, "highest_filled_level_eV": -8.98, "orbital_gap_eV": 5.97, "zero_point_energy_kJ_per_mol": 91.3, "entropy_at_298_K_J_per_mol_K": 363, "strongest_harmonic_infrared_bands_[cm⁻¹,km/mol]": [[438, 190], [649, 118], [696, 152], [720, 463], [741, 89]], "atoms_Å": "Nb 0.000 0.000 0.000; F -1.291 -0.808 -1.053; F 1.381 -0.547 -1.133; F 0.443 1.788 -0.188; F -1.225 0.362 1.364; N 0.914 -1.058 1.338; H 0.584 -1.153 2.286; H 1.765 -1.566 1.150"}}, {"species": "HF", "name": "hydrogen fluoride", "formula": "HF", "smiles": "F", "spin": "singlet"}], "run_times": ["search over shapes, conformers and spins, with the learned potential OrbMol-v2, 4 runs (2 to 8 atoms): 10 to 34 s each on 4 vCPUs (AMD EPYC).", "PBE0-D3(BJ) relaxations and vibrations, in the DFT code, 4 runs (2 to 8 atoms): 4 to 282 s each on 4 vCPUs (AMD EPYC).", "single points in four functionals, with PBE0's charges and bond orders, in the DFT code, 4 runs (2 to 8 atoms): 9 to 53 s each on 4 vCPUs (AMD EPYC).", "PBE0 single points without and with spin–orbit coupling, in the DFT code, 4 runs (2 to 8 atoms): 3 to 9 s each on 4 vCPUs (AMD EPYC).", "CCSD(T) in a triple-zeta basis, and MP2 in a quadruple-zeta one, in the DFT code (6 atoms): 43 s on 8 vCPUs (AMD EPYC).", "CCSD(T) in a triple-zeta basis, and MP2 in a quadruple-zeta one, in the DFT code, 2 runs (2 to 4 atoms): 3 s each on 4 vCPUs (AMD EPYC).", "CCSD(T) in a triple-zeta basis, and MP2 in a quadruple-zeta one, in the DFT code (8 atoms): 29 s on 16 vCPUs (AMD EPYC).", "search for the saddle point, with the learned potential OrbMol-v2 (10 atoms): 79 s on 4 vCPUs (Intel Xeon).", "PBE0-D3(BJ) saddle search and vibrations, in the DFT code (10 atoms): 424 s on 4 vCPUs (AMD EPYC).", "ωB97M-V saddle search, relaxations and vibrations, in the DFT code (10 atoms): 347 s on 8 vCPUs (AMD EPYC)."]}